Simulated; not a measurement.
{"series": "Selective deposition: H₂ [hydrogen] on what MoOF₄ [tetrafluorooxomolybdenum] leaves on each surface", "what_changes": "the surface", "about": "These values are gathered from the members' own records, and the series may have further members that aren't given here. A pair of members is compared in the methods that have both. The methods disagree on it if two put it in opposite orders, each by more than any stated margin, and it's otherwise too close to tell if one is within that margin. Signs are counted likewise. A percentage is null where the mean size is within the margin. Agreement between methods doesn't show that they're right.", "quantities": [{"quantity": "the whole molecule's adsorption energy, in eV", "methods_and_checks": ["Plane-wave PAW DFT on slabs in the DFT code. Learned potentials proposed the structures, r²SCAN+rVV10 converged them, and any other method is a single point on those. Energies have no zero-point terms. The fastest of the searched reactions is taken for each member, by transition-state theory at 250 °C and 10 Pa, so its sort can change along the series. No rate can exceed the gas's collisions with a site. A star marks what is bound to the surface, and an amorphous face is one small patch, whose sites may not be typical. A product can fall back until its by-product leaves, or until a further step uses it up, which is assumed to take a second. An H atom that splits off an arriving molecule on a metal is assumed not to return. This method's transition states missed our check against measurements: r²SCAN+rVV10 put 18 of 19, mostly of small molecules on silicon and metals, lower against the gas than experiments do, and was off by 0.38 eV on average (76% of their mean size, or 3.7 decades in a rate at 250 °C), and rev-vdW-DF2 by 0.30 eV (59%). A second check judged r²SCAN+rVV10's mean errors by pass marks that we fixed beforehand. Its measurements are mostly of small molecules, and its desorptions mostly of weakly bound ones, near 200 K. The 55 free-energy barriers to desorption from metals were 22% off, mostly too high, which passes, but is no better than guessing one value for all (rev-vdW-DF2 was 30% off, mostly too low, and misses). Without Au and Ag r²SCAN+rVV10's error is 32%, which would miss. The 31 on bare oxides and graphite were 18% off, which passes (rev-vdW-DF2 was 29% off, and misses). The 20 prefactors of desorption were 1.5 decades off, mostly too high, which only just passes, but is no better than guessing one value for all. The 16 free-energy barriers to a first reaction on metals were 26% off, mostly too low, which misses (rev-vdW-DF2 was 26% off, mostly too low, and misses). The 14 free-energy barriers to a layer's decomposition on metals were 51% off, mostly too high, which misses, and is no better than guessing one value for all (rev-vdW-DF2 was 50% off, and misses). The worst was four times too high, in a perfect layer that left its fragments no free site, and 3 more layers gave no value. The 10 chances that a precursor reacts at a collision were 4.2 decades off, too high in 8, which misses, and is no better than guessing one value for all (rev-vdW-DF2 was 4.0 decades off, too high in 8, and misses). About half of those references are our estimates from the dose that saturates a face, whereas the calculation is for its best site. The 12 chances that H₂ or CH₄ reacts at a collision with a metal were 1.6 decades off, too high in 12, which passes (rev-vdW-DF2 was 1.0 decades off, too high in 10, and passes). The 43 full layers' densities were 27% off, which misses. On metals the outcome was right for 42 of 43 molecules that react on heating, and 18 of 27 that leave whole, which misses. Another 5 of its slowest cases hadn't ended. No rate was checked for a precursor of Mo, Ru or Hf, on a native oxide, or for any precursor on a layer. These are calculated steps on ideal slabs, and no forecast of whether or where a film grows, even where the methods agree. A rule that we built on such steps called 22 of 50 published cases of selective deposition rightly (44%), where always saying “no selectivity” gets 25."], "members": [{"member": "Cu₂O(100) with 5.6 bridging OH per nm² (a model of copper's native oxide)", "note": "The fragment is taken as given. By r²SCAN+rVV10 at 250 °C and 10 Pa it forms at 10^4.2 s⁻¹ for each site. That first reaction has doubts of its own.", "r²SCAN+rVV10": -0.1, "rev-vdW-DF2": -0.07, "optB88-vdW": -0.1, "HSE06-D3(BJ)": -0.11}, {"member": "Si(100)-(2×1), with one H on each dimer atom", "note": "D3's coefficients for Mo switch near these structures, by a step of about 0.09 eV for each such atom, so HSE06-D3(BJ)'s values are less sure. The fragment is taken as given. By r²SCAN+rVV10 at 250 °C and 10 Pa it forms at 10^-7.8 s⁻¹ for each site, and falls back at 10^-5.4 s⁻¹. That first reaction has doubts of its own. A faster one sends the precursor's centre back to the gas, and so leaves no fragment. Our H-terminated Si(100) is taken to keep all its H, but a dimer's loss of H₂ costs only 2.2 eV on average in r²SCAN+rVV10. So a hot face has some bare dimers, whose reactions are left out, and can outweigh those that are given.", "r²SCAN+rVV10": -0.12, "rev-vdW-DF2": -0.05, "optB88-vdW": -0.07, "HSE06-D3(BJ)": -0.06}, {"member": "TiN(111), with a full layer of O in the places of the next N, and H on one O in three", "note": "The fragment is taken as given. By r²SCAN+rVV10 at 250 °C and 10 Pa it forms at 10^4.2 s⁻¹ for each site. Our oxidised TiN ends in a closed, ordered layer, in which each O is bonded to three Ti, with no terminal OH or open Ti. In r²SCAN+rVV10 at 250 °C, eight inhibitors reacted 3 to 26 decades more slowly on it than on our amorphous TiO₂, so a real, disordered oxide on TiN may be far more reactive.", "r²SCAN+rVV10": -0.1, "rev-vdW-DF2": -0.11, "optB88-vdW": -0.13}, {"member": "a disordered RuO₂ layer on Ru(0001), with 3.8 OH per nm² (a model of ruthenium's native oxide)", "note": "The fragment is taken as given. By r²SCAN+rVV10 at 250 °C and 10 Pa it forms at 10^3.6 s⁻¹ for each site.", "r²SCAN+rVV10": -0.11, "rev-vdW-DF2": -0.08, "optB88-vdW": -0.12}, {"member": "amorphous Al₂O₃ with 7.2 OH per nm²", "note": "D3's coefficients for Mo switch near these structures, by a step of about 0.08 eV for each such atom, so HSE06-D3(BJ)'s values are less sure. The fragment is taken as given. By r²SCAN+rVV10 at 250 °C and 10 Pa it forms at 10^4.2 s⁻¹ for each site.", "r²SCAN+rVV10": -0.1, "rev-vdW-DF2": -0.08, "optB88-vdW": -0.1, "HSE06-D3(BJ)": -0.11, "ωB97M-V": -0.12}, {"member": "amorphous HfO₂ with 6.7 OH per nm²", "note": "D3's coefficients for Mo switch near these structures, by a step of about 0.08 eV for each such atom, so HSE06-D3(BJ)'s values are less sure. The fragment is taken as given. By r²SCAN+rVV10 at 250 °C and 10 Pa it forms at 10^1.7 s⁻¹ for each site. That first reaction has doubts of its own.", "r²SCAN+rVV10": -0.08, "rev-vdW-DF2": -0.08, "optB88-vdW": -0.1, "HSE06-D3(BJ)": -0.11, "ωB97M-V": -0.09}, {"member": "amorphous MoO₃ with 4.1 OH per nm² (a model of molybdenum's native oxide)", "note": "No bound state of the whole molecule was found. D3's coefficients for Mo switch near these structures, by a step of about 0.17 eV for each such atom, so HSE06-D3(BJ)'s values are less sure. The fragment is taken as given. By r²SCAN+rVV10 at 250 °C and 10 Pa it forms at 10^1.5 s⁻¹ for each site. That first reaction has doubts of its own."}, {"member": "amorphous Si₃N₄ with 4.3 NH₂ and 4.3 NH per nm²", "note": "The fragment is taken as given. By r²SCAN+rVV10 at 250 °C and 10 Pa it forms at 10^4.2 s⁻¹ for each site.", "r²SCAN+rVV10": -0.08, "rev-vdW-DF2": -0.08, "optB88-vdW": -0.11, "HSE06-D3(BJ)": -0.11}, {"member": "amorphous Ta₂O₅ with 4.7 OH per nm²", "note": "The fragment is taken as given. By r²SCAN+rVV10 at 250 °C and 10 Pa it forms at 10^4.2 s⁻¹ for each site. That first reaction has doubts of its own.", "r²SCAN+rVV10": -0.06, "rev-vdW-DF2": -0.07, "optB88-vdW": -0.1, "HSE06-D3(BJ)": -0.08, "ωB97M-V": -0.08}, {"member": "amorphous TiO₂ with 4.1 OH per nm²", "note": "The fragment is taken as given. By r²SCAN+rVV10 at 250 °C and 10 Pa it forms at 10^4.2 s⁻¹ for each site.", "r²SCAN+rVV10": -0.15, "rev-vdW-DF2": -0.1, "optB88-vdW": -0.13, "HSE06-D3(BJ)": -0.15, "ωB97M-V": -0.15}, {"member": "amorphous WO₃ with 4.1 OH per nm² (a model of tungsten's native oxide)", "note": "D3's coefficients for W switch near these structures, by a step of about 0.12 eV for each such atom, so HSE06-D3(BJ)'s values are less sure. The fragment is taken as given. By r²SCAN+rVV10 at 250 °C and 10 Pa it forms at 10^2.7 s⁻¹ for each site. That first reaction has doubts of its own.", "r²SCAN+rVV10": -0.12, "rev-vdW-DF2": -0.17, "optB88-vdW": -0.18, "HSE06-D3(BJ)": -0.03, "ωB97M-V": -0.02}, {"member": "hydroxylated monoclinic ZrO₂(-111), with 4.5 bridging OH per nm²", "note": "The face has rearranged under the bound molecule, in that 1 of its Zr–O bonds parted. The binding includes that, and no barrier to it was searched for. The fragment is taken as given. By r²SCAN+rVV10 at 250 °C and 10 Pa it forms at 10^4.2 s⁻¹ for each site.", "r²SCAN+rVV10": -0.13, "rev-vdW-DF2": -0.09, "optB88-vdW": -0.11, "HSE06-D3(BJ)": -0.17, "ωB97M-V": -0.11}, {"member": "methylated amorphous SiO₂ (a model of SiOCH), with 2.8 Si–CH₃ and 1.4 OH per nm²", "note": "The fragment is taken as given. By r²SCAN+rVV10 at 250 °C and 10 Pa it forms at 10^0.1 s⁻¹ for each site.", "r²SCAN+rVV10": -0.11, "rev-vdW-DF2": -0.11, "optB88-vdW": -0.11, "HSE06-D3(BJ)": -0.11, "ωB97M-V": -0.11}]}, {"quantity": "the energy of the fastest reaction's top, from the reactants, in eV", "methods_and_checks": ["Plane-wave PAW DFT on slabs in the DFT code. Learned potentials proposed the structures, r²SCAN+rVV10 converged them, and any other method is a single point on those. Energies have no zero-point terms. The fastest of the searched reactions is taken for each member, by transition-state theory at 250 °C and 10 Pa, so its sort can change along the series. No rate can exceed the gas's collisions with a site. A star marks what is bound to the surface, and an amorphous face is one small patch, whose sites may not be typical. A product can fall back until its by-product leaves, or until a further step uses it up, which is assumed to take a second. An H atom that splits off an arriving molecule on a metal is assumed not to return. This method's transition states missed our check against measurements: r²SCAN+rVV10 put 18 of 19, mostly of small molecules on silicon and metals, lower against the gas than experiments do, and was off by 0.38 eV on average (76% of their mean size, or 3.7 decades in a rate at 250 °C), and rev-vdW-DF2 by 0.30 eV (59%). A second check judged r²SCAN+rVV10's mean errors by pass marks that we fixed beforehand. Its measurements are mostly of small molecules, and its desorptions mostly of weakly bound ones, near 200 K. The 55 free-energy barriers to desorption from metals were 22% off, mostly too high, which passes, but is no better than guessing one value for all (rev-vdW-DF2 was 30% off, mostly too low, and misses). Without Au and Ag r²SCAN+rVV10's error is 32%, which would miss. The 31 on bare oxides and graphite were 18% off, which passes (rev-vdW-DF2 was 29% off, and misses). The 20 prefactors of desorption were 1.5 decades off, mostly too high, which only just passes, but is no better than guessing one value for all. The 16 free-energy barriers to a first reaction on metals were 26% off, mostly too low, which misses (rev-vdW-DF2 was 26% off, mostly too low, and misses). The 14 free-energy barriers to a layer's decomposition on metals were 51% off, mostly too high, which misses, and is no better than guessing one value for all (rev-vdW-DF2 was 50% off, and misses). The worst was four times too high, in a perfect layer that left its fragments no free site, and 3 more layers gave no value. The 10 chances that a precursor reacts at a collision were 4.2 decades off, too high in 8, which misses, and is no better than guessing one value for all (rev-vdW-DF2 was 4.0 decades off, too high in 8, and misses). About half of those references are our estimates from the dose that saturates a face, whereas the calculation is for its best site. The 12 chances that H₂ or CH₄ reacts at a collision with a metal were 1.6 decades off, too high in 12, which passes (rev-vdW-DF2 was 1.0 decades off, too high in 10, and passes). The 43 full layers' densities were 27% off, which misses. On metals the outcome was right for 42 of 43 molecules that react on heating, and 18 of 27 that leave whole, which misses. Another 5 of its slowest cases hadn't ended. No rate was checked for a precursor of Mo, Ru or Hf, on a native oxide, or for any precursor on a layer. These are calculated steps on ideal slabs, and no forecast of whether or where a film grows, even where the methods agree. A rule that we built on such steps called 22 of 50 published cases of selective deposition rightly (44%), where always saying “no selectivity” gets 25."], "members": [{"member": "Cu₂O(100) with 5.6 bridging OH per nm² (a model of copper's native oxide)", "note": "MoOF₃* + H₂ → MoHOF₂* + HF. In r²SCAN+rVV10 its products lie 0.40 eV above that top, which can matter more to its rate. The fragment is taken as given. By r²SCAN+rVV10 at 250 °C and 10 Pa it forms at 10^4.2 s⁻¹ for each site. That first reaction has doubts of its own.", "r²SCAN+rVV10": 1.0, "rev-vdW-DF2": 1.03, "optB88-vdW": 1.05, "HSE06-D3(BJ)": 0.93}, {"member": "Si(100)-(2×1), with one H on each dimer atom", "note": "MoF₄(μ-O)* + H₂ → MoHF₃(μ-O)* + HF. A stretch of its way has no located saddle, and a higher one may lie there. Its saddle is very loose, or another motion's. D3's coefficients for Mo switch near these structures, by a step of about 0.09 eV for each such atom, so HSE06-D3(BJ)'s values are less sure. The fragment is taken as given. By r²SCAN+rVV10 at 250 °C and 10 Pa it forms at 10^-7.8 s⁻¹ for each site, and falls back at 10^-5.4 s⁻¹. That first reaction has doubts of its own. A faster one sends the precursor's centre back to the gas, and so leaves no fragment. Our H-terminated Si(100) is taken to keep all its H, but a dimer's loss of H₂ costs only 2.2 eV on average in r²SCAN+rVV10. So a hot face has some bare dimers, whose reactions are left out, and can outweigh those that are given.", "r²SCAN+rVV10": 0.77, "rev-vdW-DF2": 0.74, "optB88-vdW": 0.77, "HSE06-D3(BJ)": 0.88}, {"member": "TiN(111), with a full layer of O in the places of the next N, and H on one O in three", "note": "MoOF₃* + H₂ → MoHOF₂* + HF. The fragment is taken as given. By r²SCAN+rVV10 at 250 °C and 10 Pa it forms at 10^4.2 s⁻¹ for each site. Our oxidised TiN ends in a closed, ordered layer, in which each O is bonded to three Ti, with no terminal OH or open Ti. In r²SCAN+rVV10 at 250 °C, eight inhibitors reacted 3 to 26 decades more slowly on it than on our amorphous TiO₂, so a real, disordered oxide on TiN may be far more reactive.", "r²SCAN+rVV10": 1.14, "rev-vdW-DF2": 1.18, "optB88-vdW": 1.21}, {"member": "a disordered RuO₂ layer on Ru(0001), with 3.8 OH per nm² (a model of ruthenium's native oxide)", "note": "MoOF₃* + H₂ → MoHOF₂* + HF. The fragment is taken as given. By r²SCAN+rVV10 at 250 °C and 10 Pa it forms at 10^3.6 s⁻¹ for each site.", "r²SCAN+rVV10": 1.44, "rev-vdW-DF2": 1.45, "optB88-vdW": 1.48}, {"member": "amorphous Al₂O₃ with 7.2 OH per nm²", "note": "MoOF₃* + H₂ → MoHOF₂* + HF. Another proposed path, which might be lower, came to nothing in DFT. D3's coefficients for Mo switch near these structures, by a step of about 0.08 eV for each such atom, so HSE06-D3(BJ)'s values are less sure. The fragment is taken as given. By r²SCAN+rVV10 at 250 °C and 10 Pa it forms at 10^4.2 s⁻¹ for each site.", "r²SCAN+rVV10": 1.25, "rev-vdW-DF2": 1.25, "optB88-vdW": 1.28, "HSE06-D3(BJ)": 1.2, "ωB97M-V": 1.34}, {"member": "amorphous HfO₂ with 6.7 OH per nm²", "note": "MoOF₃* + H₂ → MoHOF₂* + HF. Its top has no imaginary vibration among the atoms that were moved, so it's very flat, or needs more of the face to move. Where a top has no imaginary vibration, its softest one is taken as the reaction's. In r²SCAN+rVV10 its products lie 0.51 eV above that top, which can matter more to its rate. D3's coefficients for Mo switch near these structures, by a step of about 0.08 eV for each such atom, so HSE06-D3(BJ)'s values are less sure. The fragment is taken as given. By r²SCAN+rVV10 at 250 °C and 10 Pa it forms at 10^1.7 s⁻¹ for each site. That first reaction has doubts of its own.", "r²SCAN+rVV10": 0.97, "optB88-vdW": 0.92, "HSE06-D3(BJ)": 0.86, "ωB97M-V": 1.06}, {"member": "amorphous MoO₃ with 4.1 OH per nm² (a model of molybdenum's native oxide)", "note": "MoOF₃* + H₂ → MoHOF₂* + HF. Its top is no saddle, but a structure on the way that stands in for one, so it's rough. D3's coefficients for Mo switch near these structures, by a step of about 0.17 eV for each such atom, so HSE06-D3(BJ)'s values are less sure. The fragment is taken as given. By r²SCAN+rVV10 at 250 °C and 10 Pa it forms at 10^1.5 s⁻¹ for each site. That first reaction has doubts of its own.", "r²SCAN+rVV10": 1.33, "rev-vdW-DF2": 1.35, "optB88-vdW": 1.38, "HSE06-D3(BJ)": 1.48, "ωB97M-V": 1.46}, {"member": "amorphous Si₃N₄ with 4.3 NH₂ and 4.3 NH per nm²", "note": "MoOF₃* + H₂ → MoHOF₂* + HF. Its top has no imaginary vibration among the atoms that were moved, so it's very flat, or needs more of the face to move. Where a top has no imaginary vibration, its softest one is taken as the reaction's. The fragment is taken as given. By r²SCAN+rVV10 at 250 °C and 10 Pa it forms at 10^4.2 s⁻¹ for each site.", "r²SCAN+rVV10": 1.41, "rev-vdW-DF2": 1.39, "optB88-vdW": 1.42, "HSE06-D3(BJ)": 1.38}, {"member": "amorphous Ta₂O₅ with 4.7 OH per nm²", "note": "MoOF₃* + H₂ → MoHOF₂* + HF. Its top has no imaginary vibration among the atoms that were moved, so it's very flat, or needs more of the face to move. Where a top has no imaginary vibration, its softest one is taken as the reaction's. In r²SCAN+rVV10 its products lie 0.35 eV above that top, which can matter more to its rate. The fragment is taken as given. By r²SCAN+rVV10 at 250 °C and 10 Pa it forms at 10^4.2 s⁻¹ for each site. That first reaction has doubts of its own.", "r²SCAN+rVV10": 1.2, "rev-vdW-DF2": 1.19, "optB88-vdW": 1.2, "HSE06-D3(BJ)": 1.22, "ωB97M-V": 1.3}, {"member": "amorphous TiO₂ with 4.1 OH per nm²", "note": "MoO₂F₃* + H₂ → MoHO₂F₂* + HF. Its top is the highest structure on the lowest way through all that DFT's search calculated, and may be no true saddle. A stretch of that way, between two like minima, has no located saddle, and a higher one may lie there. In r²SCAN+rVV10 its products lie 0.44 eV above that top, which can matter more to its rate. The fragment is taken as given. By r²SCAN+rVV10 at 250 °C and 10 Pa it forms at 10^4.2 s⁻¹ for each site.", "r²SCAN+rVV10": 1.05, "rev-vdW-DF2": 1.05, "optB88-vdW": 1.13, "HSE06-D3(BJ)": 1.03, "ωB97M-V": 1.28}, {"member": "amorphous WO₃ with 4.1 OH per nm² (a model of tungsten's native oxide)", "note": "MoOF₃* + H₂ → MoHOF₂* + HF. In r²SCAN+rVV10 its products lie 0.29 eV above that top, which can matter more to its rate. D3's coefficients for W switch near these structures, by a step of about 0.12 eV for each such atom, so HSE06-D3(BJ)'s values are less sure. The fragment is taken as given. By r²SCAN+rVV10 at 250 °C and 10 Pa it forms at 10^2.7 s⁻¹ for each site. That first reaction has doubts of its own.", "r²SCAN+rVV10": 1.34, "rev-vdW-DF2": 1.27, "optB88-vdW": 1.31, "HSE06-D3(BJ)": 1.41, "ωB97M-V": 1.58}, {"member": "hydroxylated monoclinic ZrO₂(-111), with 4.5 bridging OH per nm²", "note": "MoOF₃* + H₂ → MoHOF₂* + HF. Its saddle is very loose, or another motion's. In r²SCAN+rVV10 its products lie 0.31 eV above that top, which can matter more to its rate. The face has rearranged under the bound molecule, in that 1 of its Zr–O bonds parted. The binding includes that, and no barrier to it was searched for. The fragment is taken as given. By r²SCAN+rVV10 at 250 °C and 10 Pa it forms at 10^4.2 s⁻¹ for each site.", "r²SCAN+rVV10": 1.23, "rev-vdW-DF2": 1.15, "optB88-vdW": 1.19, "HSE06-D3(BJ)": 0.98, "ωB97M-V": 1.17}, {"member": "methylated amorphous SiO₂ (a model of SiOCH), with 2.8 Si–CH₃ and 1.4 OH per nm²", "note": "MoOF₃* + H₂ → MoHOF₂* + HF. The fragment is taken as given. By r²SCAN+rVV10 at 250 °C and 10 Pa it forms at 10^0.1 s⁻¹ for each site.", "r²SCAN+rVV10": 1.41, "rev-vdW-DF2": 1.41, "optB88-vdW": 1.46, "HSE06-D3(BJ)": 1.49, "ωB97M-V": 1.51}]}, {"quantity": "the fastest reaction's barrier from the bound molecule, in eV"}, {"quantity": "the fastest reaction's effective free-energy barrier G at 250 °C and 10 Pa, in eV, such that its rate for a site is (kT/h) exp(−G/kT)"}]}